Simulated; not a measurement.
{"formula": "ZrCrP", "space_group": "I4/mmm", "property": "orbital make-up of the electronic states", "method": {"name": "r²SCAN, with Löwdin's projections of the states", "program": "our DFT code", "known_error": "In our tests on 61 crystals, our DFT code and VASP agreed within 0.05 eV on a centre and 1 point on a share nine times in ten, but another choice of orbitals often changes a share by 10 to 60% of itself, and typically moves a centre by 0.1 eV, or by 0.3 for an early metal's d and 0.7 for a metal's p."}, "notes": ["Our DFT code projects the states on free atoms' orbitals, made orthogonal by Löwdin's method, and our own script averages over energy, so counts and shares are approximate.", "A shell's centre is the mean energy of the middle 80% of its filled states, over all its element's atoms, and its marks are the means around their 10% and 90% points. Its count includes its share of the bonds, so a formally empty shell has one too.", "Energies are from the Fermi level, and states are counted down to −17 eV. A shell may have gaps between its marks, so its centre is a mean and needn't be a level. Weight in a distant band can pull a mark far out, and the centre too.", "Densities of states are of both spins, and are converged to about 5%, except beside narrow peaks and in dips. Those at the Fermi level are averaged over about 0.1 eV, so beside a steep edge they take in its tail.", "The rest of the states lies in shells that aren't named, such as most elements' outer s, or in no orbital, as between the atoms. Most metals' empty p shells aren't projected on, so their neighbours' counts and shares take in part of that weight.", "The remaining notes are on the crystal's structure and ground state.", "r²SCAN puts the magnetic metals Cr, Fe and Co too low in energy beside many of their compounds, so one that has been made can seem unstable, most of all where that element is among its competing phases.", "r²SCAN can give a metal moments that are too large, or that the real one lacks, and can choose the wrong order.", "r²SCAN's large moments on Cr made several metals' volumes over 5% too large in our tests."], "caution": "The crystal's structure or ground state is in some doubt; see the notes after the results.", "structure": {"cell": {"a": 3.69, "c": 13.632}, "sites": [["Zr", "4e", 0, 0, 0.1746], ["Cr", "4c", 0, 0.5, 0], ["P", "4e", 0, 0, 0.3764]], "relaxed_in": "r²SCAN", "starting_structure": "a calculated one from the Alexandria database"}, "values": {"filled_shells": {"Zr 4d": {"electrons_per_atom": 3.3, "centre_eV": -2.7, "lower_mark_eV": -7.2, "upper_mark_eV": -0.5}, "Cr 3d": {"electrons_per_atom": 5.1, "centre_eV": -2.47, "lower_mark_eV": -5.1, "upper_mark_eV": -0.7}, "P 3p": {"electrons_per_atom": 3.7, "centre_eV": -4.78, "lower_mark_eV": -6.4, "upper_mark_eV": -2.8}}, "states_at_the_fermi_level_per_eV_per_atom": 0.61, "mean_states_per_eV_per_atom_in_ranges_from_the_fermi_level": {"−1.5 to 0 eV": 0.56, "−0.3 to 0 eV": 0.64, "0 to 0.3 eV": 0.55, "0 to 1.5 eV": 0.7}, "shares_at_the_fermi_level_percent": {"Zr 4d": 49, "Cr 3d": 38, "P 3p": 4, "the rest": 9}, "states_at_the_fermi_level_per_eV_per_atom_of_its_element": {"Zr 4d": 0.91, "Cr 3d": 0.69, "P 3p": 0.082}}, "ground_state": {"method": "r²SCAN", "program": "our DFT code", "energy_above_hull_meV_per_atom": 56, "magnetic_order": "antiferromagnetic"}, "notes_on_the_results": {"notes": ["Within 1.5 eV of the Fermi level the density of states, per eV and atom and averaged over about 0.1 eV, is highest (0.94) at +0.95 eV. Within 1.5 eV of the Fermi level it is lowest (0.43) at −0.45 eV.", "The remaining notes are on the crystal's structure and ground state.", "The crystal's relaxation began in space group Fmm2 with 6 atoms in the primitive cell, and ended within 0.03 Å of the higher symmetry of space group I4/mmm.", "Another structure of this formula, one from the Materials Project in space group Pnma, lies 34 meV per atom below the crystal."]}, "run_times": {"this_property": ["Our DFT code, r²SCAN single point with density of states (6 atoms, 10×10×10 k-mesh, 18×18×18 k-mesh for the density of states, spin-polarised): 36 s on 16 vCPUs (AMD EPYC)."]}}